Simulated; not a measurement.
{"formula": "NaErCl4", "space_group": "P2/c", "property": "infrared spectrum", "method": {"name": "r²SCAN+rVV10, from the harmonic vibrations at Γ and the Born charges, with the response to a field in r²SCAN", "program": "our DFT code", "known_error": "In our tests of r²SCAN on 200 measured infrared and Raman lines of 41 crystals, half of the frequencies were within 1.6% and nine in ten within 7%, soft ones worst, but no intensity was compared with a measurement; none of those tests used our PAW files with 4f in the core."}, "notes": ["By symmetry, the optical modes are 8Ag + 10Bg, seen in Raman spectra alone; and 7Au + 8Bu, seen in infrared spectra alone.", "Only a few kinds of bond are examined in naming a mode's motion, so it may also stretch others.", "The lines are at their harmonic, transverse frequencies. Stability away from Γ wasn't calculated. Intensities are areas, averaged over directions and for a mole of the formula as it's written. A relative one has the largest as 100, and is null where symmetry forbids the line. Brackets give the direction of the field that is absorbed. Only the main shares of the kinetic energy are given.", "The remaining notes are on the crystal's structure and ground state.", "Er is calculated as trivalent, with its 4f electrons held in the core, so their moment and levels are left out. Its PAW file is pslibrary's, regenerated with an added f projector that was set by agreement with VASP.", "The gap in r²SCAN+rVV10 is usually too narrow, but the 4f levels that are left out, above all Pr's and Tb's, can really lie inside a wide gap, and make the real one narrower still."], "values": {"infrared_active_lines": 15, "strongest_line_cm-1": 267, "its_intensity_km_per_mol": 191, "total_intensity_km_per_mol": 924, "highest_polar_longitudinal_frequency_cm-1": 315, "lines": [{"frequency_cm-1": 51, "symmetry": "Bu (⊥ b)", "relative_intensity": 4, "raman_active": false, "kinetic_energy": "Cl 92%"}, {"frequency_cm-1": 51, "symmetry": "Bg", "relative_intensity": null, "raman_active": true, "kinetic_energy": "Cl 67%, Er 28%"}, {"frequency_cm-1": 66, "symmetry": "Ag", "relative_intensity": null, "raman_active": true, "kinetic_energy": "Er 55%, Cl 33%"}, {"frequency_cm-1": 66, "symmetry": "Bg", "relative_intensity": null, "raman_active": true, "kinetic_energy": "Er 55%, Cl 45%"}, {"frequency_cm-1": 74, "symmetry": "Bu (⊥ b)", "relative_intensity": 7, "raman_active": false, "kinetic_energy": "Cl 81%"}, {"frequency_cm-1": 81, "symmetry": "Bg", "relative_intensity": null, "raman_active": true, "kinetic_energy": "Cl 61%, Na 38%"}, {"frequency_cm-1": 86, "symmetry": "Au (∥ b)", "relative_intensity": 11, "raman_active": false, "kinetic_energy": "Cl 92%"}, {"frequency_cm-1": 88, "symmetry": "Ag", "relative_intensity": null, "raman_active": true, "kinetic_energy": "Cl 91%"}, {"frequency_cm-1": 90, "symmetry": "Bu (⊥ b)", "relative_intensity": 18, "raman_active": false, "kinetic_energy": "Cl 56%, Er 24%, Na 20%"}, {"frequency_cm-1": 92, "symmetry": "Bg", "relative_intensity": null, "raman_active": true, "kinetic_energy": "Cl 45%, Er 44%"}, {"frequency_cm-1": 102, "symmetry": "Bg", "relative_intensity": null, "raman_active": true, "kinetic_energy": "Cl 69%, Er 28%"}, {"frequency_cm-1": 106, "symmetry": "Au (∥ b)", "relative_intensity": 8, "raman_active": false, "kinetic_energy": "Cl 80%, Er 18%"}, {"frequency_cm-1": 107, "symmetry": "Ag", "relative_intensity": null, "raman_active": true, "kinetic_energy": "Cl 85%"}, {"frequency_cm-1": 129, "symmetry": "Au (∥ b)", "relative_intensity": 3, "raman_active": false, "kinetic_energy": "Cl 64%, Na 32%"}, {"frequency_cm-1": 135, "symmetry": "Ag", "relative_intensity": null, "raman_active": true, "kinetic_energy": "Cl 95%"}, {"frequency_cm-1": 166, "symmetry": "Bu (⊥ b)", "relative_intensity": 52, "raman_active": false, "kinetic_energy": "Na 72%, Cl 17%"}, {"frequency_cm-1": 168, "symmetry": "Ag", "relative_intensity": null, "raman_active": true, "kinetic_energy": "Na 77%"}, {"frequency_cm-1": 173, "symmetry": "Au (∥ b)", "relative_intensity": 32, "raman_active": false, "kinetic_energy": "Na 53%, Cl 47%"}, {"frequency_cm-1": 176, "symmetry": "Bg", "relative_intensity": null, "raman_active": true, "kinetic_energy": "Na 59%, Cl 31%"}, {"frequency_cm-1": 182, "symmetry": "Bu (⊥ b)", "relative_intensity": 57, "raman_active": false, "kinetic_energy": "Cl 62%, Na 38%", "motion": "stretches Er–Cl"}, {"frequency_cm-1": 196, "symmetry": "Bg", "relative_intensity": null, "raman_active": true, "kinetic_energy": "Cl 54%, Na 42%"}, {"frequency_cm-1": 200, "symmetry": "Ag", "relative_intensity": null, "raman_active": true, "kinetic_energy": "Cl 98%", "motion": "stretches Er–Cl"}, {"frequency_cm-1": 202, "symmetry": "Bu (⊥ b)", "relative_intensity": 2, "raman_active": false, "kinetic_energy": "Cl 55%, Na 39%", "motion": "stretches Er–Cl"}, {"frequency_cm-1": 203, "symmetry": "Bg", "relative_intensity": null, "raman_active": true, "kinetic_energy": "Cl 54%, Na 41%", "motion": "stretches Er–Cl"}, {"frequency_cm-1": 205, "symmetry": "Au (∥ b)", "relative_intensity": 29, "raman_active": false, "kinetic_energy": "Cl 91%", "motion": "stretches Er–Cl"}, {"frequency_cm-1": 218, "symmetry": "Bu (⊥ b)", "relative_intensity": 78, "raman_active": false, "kinetic_energy": "Cl 70%, Er 24%", "motion": "stretches Er–Cl"}, {"frequency_cm-1": 234, "symmetry": "Au (∥ b)", "relative_intensity": 52, "raman_active": false, "kinetic_energy": "Cl 87%", "motion": "stretches Er–Cl"}, {"frequency_cm-1": 244, "symmetry": "Ag", "relative_intensity": null, "raman_active": true, "kinetic_energy": "Cl 94%", "motion": "stretches Er–Cl"}, {"frequency_cm-1": 245, "symmetry": "Bg", "relative_intensity": null, "raman_active": true, "kinetic_energy": "Cl 89%", "motion": "stretches Er–Cl"}, {"frequency_cm-1": 267, "symmetry": "Bu (⊥ b)", "relative_intensity": 100, "raman_active": false, "kinetic_energy": "Cl 82%, Er 17%", "motion": "stretches Er–Cl"}, {"frequency_cm-1": 277, "symmetry": "Bg", "relative_intensity": null, "raman_active": true, "kinetic_energy": "Cl 84%, Er 15%", "motion": "stretches Er–Cl"}, {"frequency_cm-1": 284, "symmetry": "Au (∥ b)", "relative_intensity": 29, "raman_active": false, "kinetic_energy": "Cl 97%", "motion": "stretches Er–Cl"}, {"frequency_cm-1": 299, "symmetry": "Ag", "relative_intensity": null, "raman_active": true, "kinetic_energy": "Cl 91%", "motion": "stretches Er–Cl"}]}, "structure": {"cell": {"a": 6.23, "b": 7.557, "c": 6.673, "beta": 91.43}, "sites": [["Na", "2e", 0, 0.1447, 0.25], ["Er", "2f", 0.5, 0.6568, 0.25], ["Cl", "4g", 0.2476, 0.1209, 0.59], ["Cl", "4g", 0.2693, 0.3958, 0.0699]], "relaxed_in": "r²SCAN+rVV10", "starting_structure": "a calculated one from the Materials Project"}, "ground_state": {"method": "r²SCAN+rVV10", "program": "our DFT code", "energy_above_hull_meV_per_atom": 3, "magnetic_order_without_4f_moments": "none"}, "notes_on_the_results": {"notes": ["The Born charges, as means over directions and each element's atoms, are 1.22 for Na, 3.38 for Er and −1.15 for Cl. A line's dipole needn't follow from the mean Born charges, since their principal values run from −1.99 to −0.53 for Cl."]}, "run_times": {"this_property": ["Our DFT code, r²SCAN+rVV10 finite-difference Γ-point phonons with their ground state (12 atoms, 36 k-points): 28 min on 16 vCPUs (AMD EPYC).", "Our DFT code, r²SCAN DFPT permittivity and Born charges with their ground state (12 atoms, 36 k-points, 4×4×4 k-mesh for the field's response in a reduced basis, 288-point k-mesh for the sum of the electric susceptibility): 91 s on 16 vCPUs (AMD EPYC).", "Together these used 7.8 vCPU-hours."]}}